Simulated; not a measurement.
{"formula": "LiAlSi2O6", "space_group": "C2/c", "property": "relaxed structure and ground state", "method": {"name": "PBE+D3", "program": "dft", "in_general": "The crystal is relaxed with density functional theory in a plane-wave PAW code, using PBE+D3, with spin. That is PBE, a GGA functional, with the D3(BJ) correction for dispersion forces. DFT starts from a learned potential's guess (PET-MAD or PET-OMat) where that lies near the starting structure, and from the starting structure too where the guess goes far. A few collinear magnetic orders are tried wherever a moment survives, and the relaxation keeps the starting symmetry unless such an order lowers it. All this is at 0 K, for perfectly ordered crystals, without zero-point energy, spin–orbit coupling or a Hubbard U."}, "values": {"volume_Å3_per_atom": 9.83, "density_g_per_cm3": 3.14, "formation_energy_eV_per_atom": -2.834, "band_gap_eV": 5.56, "least_direct_gap_eV": 5.67, "magnetic_order": "none"}, "structure": {"cell": {"a": 9.544, "b": 8.394, "c": 5.237, "beta": 110.49}, "sites": [["Li", "4e", 0, 0.2267, 0.25], ["Al", "4e", 0, 0.593, 0.25], ["Si", "8f", 0.2067, 0.094, 0.7412], ["O", "8f", 0.1086, 0.4158, 0.1426], ["O", "8f", 0.1355, 0.2684, 0.7006], ["O", "8f", 0.1433, 0.0182, 0.4328]], "relaxed_in": "PBE+D3", "starting_structure": "a measured one from the Crystallography Open Database", "before_relaxation": {"space_group": "C2/c", "cell": {"a": 9.462, "b": 8.392, "c": 5.221, "beta": 110.18}, "sites": [["Li", "4e", 0, 0.2253, 0.25], ["Al", "4e", 0, 0.5933, 0.25], ["Si", "8f", 0.2059, 0.0935, 0.7441], ["O", "8f", 0.1097, 0.4177, 0.1406], ["O", "8f", 0.1353, 0.2671, 0.6995], ["O", "8f", 0.1434, 0.0133, 0.4417]]}}, "measured": ["Measured at 293 K: a = 9.462 Å, b = 8.392 Å, c = 5.221 Å and β = 110.18° (Acta Crystallographica B, 1999; COD 2003129). The relaxed volume is 1.0% larger. In the measured cell, the relaxed fractional coordinates put every atom within 0.07 Å of its measured place."], "notes_on_the_results": {"notes": ["Relaxed LiAlSi₂O₆: space group C2/c, 20 atoms in the primitive cell, 9.83 Å³ per atom, 3.14 g/cm³", "Neighbours: Li has 6 O (2 at 2.08, 2 at 2.22 and 2 at 2.29 Å). Al has 6 O (2 at 1.82, 2 at 1.95 and 2 at 2.00 Å) [AlO₆ octahedron, angles 79 to 101°]. Si has 4 O (1 at 1.60, 2 at 1.64 and 1 at 1.65 Å) [SiO₄ tetrahedron, angles 103 to 116°]. O1 has 1 Si at 1.65 Å, 2 Al at 1.95 and 2.00 Å and 1 Li at 2.08 Å. O2 has 1 Si at 1.60 Å, 1 Al at 1.82 Å (Si–O–Al 149°) and 1 Li at 2.29 Å. O3 has 2 Si at 1.64 Å (138° apart) and 1 Li at 2.22 Å. The shortest Li–Si distance is 2.86 Å, Li–Al 3.02 Å, Al–Al 3.05 Å, Si–Si 3.06 Å and Al–Si 3.12 Å.", "Formation energy: −2.834 eV per atom, from bcc Li (space group Im-3m), fcc Al (space group Fm-3m), Si (space group Fd-3m) and O₂ molecules.", "Magnetism: no moments survive from a start with parallel spins.", "Band gap (PBE+D3): 5.56 eV, indirect, from the zone-boundary point k = (1, 0, 0) to Γ. The least direct gap is 5.67 eV, at Γ. Here k is in the reciprocal axes of the conventional cell."]}, "run_times": {"this_calculation": ["PBE+D3 single point, 2 runs (20 atoms): 14 s (48 k-points, spin-polarised) and 14 s (224 k-points) on 4 vCPUs (Intel Xeon).", "PBE+D3 relaxation (20 atoms, 48 k-points, 10 steps): 42 s on 4 vCPUs (Intel Xeon).", "PBE+D3 single point with band energies (20 atoms, 48 k-points, bands at 105 k-points): 7 s on 16 vCPUs (Intel Xeon).", "PBE+D3 single point with band energies (20 atoms, 48 k-points, bands at 10 k-points): 4 s on 4 vCPUs (Intel Xeon).", "s-dftd3, D3 dispersion energies at several volumes (20 atoms): 1 s on 4 vCPUs (AMD EPYC).", "Together these used 6.9 vCPU-minutes."]}}